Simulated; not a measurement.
{"formula": "TiTc", "space_group": "Pm-3m", "property": "phonon spectrum", "method": {"name": "harmonic phonons by finite displacements in r²SCAN", "program": "The DFT code for the forces and phonopy 4.13 for the interpolation, with our own scripts for the force constants and sums", "known_error": "In our tests on crystals that r²SCAN makes metals without moments, the entropy at 298 K was typically 2% from the measured one and at worst 13% too low (13 crystals), the highest optical frequency at Γ, without any longitudinal shift, typically 4% and at worst 14% (14), and the zone's boundary wasn't tested."}, "notes": ["The force constants are from frozen waves at 6 distinct wavevectors, on a superlattice that is at least 10 Å across.", "The electrons are smeared by 0.15 eV, which weakens any anomaly that comes from the Fermi surface.", "The sums over the modes are given whether or not the crystal survives to each temperature, and leave out anharmonicity, thermal expansion and the electrons' part.", "The k-points can move a metal's low modes far: in our tests a denser mesh raised one by half in one metal, and made a large imaginary one real in another.", "An instability that the Fermi surface causes between the calculated wavevectors could be missed, as could a weak one to a uniform strain.", "The Debye temperature is that of a Debye spectrum with the same mean frequency, and can lie far from the usual one, which rests on the sound waves.", "The dispersion's lines are in the reciprocal axes of the conventional cell, and run from Γ up to the wave that doubles the primitive cell. A point with * is interpolated, which is least sure for the lowest branches, and can make a real mode imaginary."], "structure": {"cell": {"a": 3.09}, "sites": [["Ti", "1a", 0, 0, 0], ["Tc", "1b", 0.5, 0.5, 0.5]], "relaxed_in": "r²SCAN", "starting_structure": "a measured one from the Crystallography Open Database"}, "values": {"has_imaginary_modes": false, "highest_frequency_cm-1": 318, "optical_frequencies_at_gamma_cm-1": [269, 269, 269], "frequencies_at_zone_boundary_cm-1": {"X": [137, 137, 150, 150, 222, 318], "M": [180, 180, 196, 209, 283, 283], "R": [180, 180, 180, 280, 280, 280]}, "dispersion_cm-1": {"(ζ, 0, 0)": {"ζ = 0": [0, 0, 0, 269, 269, 269], "ζ = 1/8*": [27, 27, 94, 260, 260, 276], "ζ = 1/4*": [59, 59, 167, 233, 233, 294], "ζ = 3/8*": [97, 97, 192, 192, 209, 311], "ζ = 1/2": [137, 137, 150, 150, 222, 318]}, "(ζ, ζ, 0)": {"ζ = 0": [0, 0, 0, 269, 269, 269], "ζ = 1/8*": [43, 76, 112, 252, 262, 273], "ζ = 1/4": [107, 134, 182, 220, 254, 279], "ζ = 3/8*": [168, 172, 186, 204, 272, 282], "ζ = 1/2": [180, 180, 196, 209, 283, 283]}, "(ζ, ζ, ζ)": {"ζ = 0": [0, 0, 0, 269, 269, 269], "ζ = 1/8*": [82, 82, 128, 251, 265, 265], "ζ = 1/4*": [146, 146, 184, 256, 256, 256], "ζ = 3/8*": [177, 177, 181, 266, 266, 280], "ζ = 1/2": [180, 180, 180, 280, 280, 280]}}, "density_of_states": {"bin_width_cm-1": 20, "percent_of_modes": [0, 0, 1, 1, 2, 3, 5, 8, 15, 18, 6, 8, 9, 12, 10, 2]}, "mean_frequency_cm-1": 205, "mean_frequency_by_element_cm-1": {"Ti": 235, "Tc": 174}, "debye_temperature_of_the_mean_frequency_K": 392, "widest_gap_cm-1": 0, "zero_point_energy_meV_per_atom": 38.0, "vibrational_free_energy_meV_per_atom": {"50 K": 38, "100 K": 36, "200 K": 22, "298 K": -2, "600 K": -117, "1000 K": -329}, "vibrational_entropy_J_per_K_mol_atoms": {"50 K": 1.3, "100 K": 6.9, "200 K": 18.9, "298 K": 27.6, "600 K": 44.3, "1000 K": 56.9}, "isochoric_heat_capacity_J_per_K_mol_atoms": {"50 K": 3.8, "100 K": 12.9, "200 K": 20.7, "298 K": 22.9, "600 K": 24.4, "1000 K": 24.7}, "isochoric_specific_heat_at_298_K_J_per_g_K": 0.314, "mean_on_site_force_constant_N_per_m": {"Ti": 165, "Tc": 186}, "rms_displacement_along_one_axis_at_298_K_Å": {"Ti": 0.068, "Tc": 0.062}, "rms_displacement_along_one_axis_at_0_K_Å": {"Ti": 0.041, "Tc": 0.033}}, "ground_state": {"method": "r²SCAN", "program": "dft", "energy_above_hull_meV_per_atom": 0, "magnetic_order": "none"}, "notes_on_the_results": {"notes": ["The zone's boundary is listed only where a wave doubles the cell. The softest mode there has 100% of its kinetic energy on Tc, and moves the atoms mostly across the wavevector. Tc moves furthest.", "The spectrum has no gap wider than 6 cm⁻¹."]}, "run_times": {"this_property": ["r²SCAN single point (2 atoms, 8,192 k-points): 12 s on 4 vCPUs (Intel Xeon).", "r²SCAN single point, 7 runs: from 26 s (2 atoms, 8,192 k-points) to 2.1 min (8 atoms, 2,048 k-points) on 16 vCPUs, summing to 6.8 min.", "phonopy, phonon spectrum and thermal properties from given force constants (2 atoms): 1 s on 4 vCPUs (AMD EPYC).", "phonopy, phonon density of states from given force constants (2 atoms): 3 s on 4 vCPUs (AMD EPYC).", "phonopy, phonon dispersion from given force constants (2 atoms): 3 s on 4 vCPUs (AMD EPYC).", "Together these used 1.8 vCPU-hours."]}}